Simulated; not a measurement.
{"formula": "Ca3Cr2Si3O12", "space_group": "Ia-3d", "property": "relaxed structure and ground state", "method": {"name": "optB88-vdW", "program": "VASP 6.6.1", "in_general": "The crystal is relaxed with density functional theory in VASP, a plane-wave PAW code, using optB88-vdW, a nonlocal van der Waals functional, with spin. DFT starts from a learned potential's guess (PET-MAD or PET-OMat) where that lies near the starting structure, and from the starting structure too where the guess goes far. A few collinear magnetic orders are tried wherever a moment survives, and the relaxation keeps the starting symmetry unless such an order lowers it. All this is at 0 K, for perfectly ordered crystals, without zero-point energy, spin–orbit coupling or a Hubbard U. VASP gives the energies, forces and stresses, and our own optimiser moves the atoms and the cell, with the stress corrected for the finite cutoff.", "caveats": ["This functional's exchange is a GGA's, which makes a magnetic insulator's gap far too narrow, or closes it. In our test rev-vdW-DF2 gave NiCl₂ 1.0 eV, where HSE06 gave 4.2."]}, "notes": ["This functional's exchange is a GGA's, which makes a magnetic insulator's gap far too narrow, or closes it. In our test rev-vdW-DF2 gave NiCl₂ 1.0 eV, where HSE06 gave 4.2."], "values": {"volume_Å3_per_atom": 10.93, "density_g_per_cm3": 3.8, "formation_energy_eV_per_atom": -3.029, "band_gap_eV": 2.34, "least_direct_gap_eV": 2.36, "magnetic_order": "antiferromagnetic", "net_spin_moment_μB_per_formula_unit": 0.0, "largest_atomic_spin_moment_μB": 2.4}, "structure": {"cell": {"a": 12.049}, "sites": [["Ca", "24c", 0.125, 0, 0.25], ["Cr", "16a", 0, 0, 0], ["Si", "24d", 0.375, 0, 0.25], ["O", "96h", 0.0388, 0.0484, 0.6543]], "relaxed_in": "optB88-vdW", "starting_structure": "a measured one from the Crystallography Open Database", "before_relaxation": {"space_group": "Ia-3d", "cell": {"a": 11.997}, "sites": [["Ca", "24c", 0.125, 0, 0.25], ["Cr", "16a", 0, 0, 0], ["Si", "24d", 0.375, 0, 0.25], ["O", "96h", 0.0392, 0.0477, 0.6543]]}}, "measured": ["Measured at an unlisted temperature: a = 11.997 Å (Andrut and Wildner, Physics and Chemistry of Minerals, 2002; COD 9007149). The relaxed volume is 1.3% larger. In the measured cell, the relaxed fractional coordinates put every atom within 0.01 Å of its measured place."], "notes_on_the_results": {"notes": ["Relaxed Ca₃Cr₂Si₃O₁₂: space group Ia-3d, 80 atoms in the primitive cell, 10.93 Å³ per atom, 3.80 g/cm³", "Neighbours: Ca has 8 O (4 at 2.36 and 4 at 2.50 Å). Cr has 6 O at 2.00 Å [CrO₆ octahedron]. Si has 4 O at 1.66 Å [SiO₄ tetrahedron, angles 102 to 113°]. O has 1 Si at 1.66 Å, 1 Cr at 2.00 Å (Si–O–Cr 134°) and 2 Ca at 2.36 and 2.50 Å. The shortest Ca–Si distance is 3.01 Å, Ca–Cr 3.37 Å, Cr–Si 3.37 Å, Ca–Ca 3.69 Å and Si–Si 3.69 Å.", "Formation energy: −3.029 eV per atom, from fcc Ca (space group Fm-3m), antiferromagnetic bcc Cr (space group Im-3m), Si (space group Fd-3m) and O₂ molecules.", "Magnetism: antiferromagnetic, with no net moment. Spins are opposed in all of the Cr–Cr pairs at 5.22 Å and in none at 6.02 Å. The spins form alternating (100) layers, 3.0 Å apart. The moments within atomic spheres, whose radii are about 0.4 of each atom's shortest bond and so grow with it, are Cr ±2.40 μB. A doubled cell would be over our limit of 80 atoms, so spins that are one cell apart were parallel in every start.", "This is the lowest state found from five collinear starts. On the structure relaxed from parallel spins, rougher runs with fewer k-points give the states these energies in meV per Cr, by the share of Cr–Cr pairs that are opposed: this order (all at 5.22 Å), −3.3; parallel, 0; half at 5.22 Å, 0.0; no moments, +1890. With the full k-points, and relaxed only where that promised a gain, this state lies 3.3 meV per Cr below parallel spins. Relaxing this order promised next to no gain, so its structure is the one to which the parallel start relaxed. In the list, the state at +1890 is a metal.", "Band gap (optB88-vdW): 2.34 eV, indirect, from H to Γ. The least direct gap is 2.36 eV, at a point near k = (0.67, 0, 0). Here k is in the reciprocal axes of the conventional cell."]}, "run_times": {"this_calculation": ["The learned potential PET-OMat, first guess at the structure, which DFT may not use (80 atoms): 15 s on 4 vCPUs (Intel Xeon).", "VASP, optB88-vdW single point, 8 runs (80 atoms): from 5.8 min (2×2×2 k-mesh, light settings) to 16 min (3×3×3 k-mesh, spin-polarised) on 32 vCPUs, summing to 84 min.", "The learned potential PET-OMat, finite-difference Hessian to precondition DFT's relaxation (80 atoms): 11 s on 4 vCPUs (Intel Xeon).", "VASP, optB88-vdW relaxation (80 atoms, 2×2×2 k-mesh, spin-polarised, 3 steps): 23 min on 32 vCPUs (AMD EPYC).", "VASP, optB88-vdW single point with band energies (80 atoms, 3×3×3 k-mesh, bands at 23 k-points, spin-polarised): 60 min on 32 vCPUs (AMD EPYC).", "Together these used 89 vCPU-hours."]}}